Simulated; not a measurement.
{"formula": "SrMgCo2F8", "space_group": "P2/m", "property": "surface energy and band edges", "of": {"face": "(1 1 0)", "termination": "half a plane of F, with half a plane of Mg at 0.10 Å, half a plane of F at 0.20 Å and F at 0.62 Å beneath it as cut"}, "method": {"name": "r²SCAN+U (U = 2.3 eV on Co) on a slab", "program": "dft"}, "notes": ["The cut isn't flat, but goes round some atoms.", "The cut breaks 7.5 Co–F (2.00 to 2.14 Å), 5.0 Mg–F (1.98 to 2.09 Å) and 2.5 Sr–F (2.37 Å) bonds per nm², for the two new faces together.", "In the slab, the orbitals that have a U started from the crystal's own filling. The free atoms were slightly shaken. The outer ions' other fillings weren't searched, and one may lie lower.", "The slab is bare and stoichiometric. A learned potential (PET-OMat) chose its cut and starting positions, from which r²SCAN+U relaxed it.", "The remaining notes are on the crystal's structure and ground state.", "In our tests on five chlorides and bromides, the gap in r²SCAN with a U was up to 1.5 eV too narrow. We have tested no fluoride, whose gap may be several eV too narrow.", "r²SCAN+U can choose the wrong magnetic order, or give one to a crystal that really has none."], "caution": "Some of these results are doubtful; see the notes after them.", "structure": {"cell": {"a": 4.799, "b": 6.686, "c": 4.887, "beta": 92.13}, "sites": [["Sr", "1a", 0, 0, 0], ["Mg", "1b", 0, 0.5, 0], ["Co", "2l", 0.5, 0.2657, 0.5], ["F", "2m", 0.3681, 0, 0.7], ["F", "2n", 0.3136, 0.5, 0.714], ["F", "4o", 0.1864, 0.2878, 0.2207]], "relaxed_in": "r²SCAN+U (U = 2.3 eV on Co)", "starting_structure": "a calculated one from the Alexandria database", "slab": {"atoms": 96, "thickness_A": 15.6, "surface_cell": {"a": 4.89, "b": 16.46, "gamma": 91.2}}}, "values": {"surface_energy_J_per_m2": null, "ionisation_energy_eV": null, "electron_affinity_eV": null}, "ground_state": {"method": "r²SCAN+U", "program": "dft", "energy_above_hull_meV_per_atom": 79, "magnetic_order": "antiferromagnetic"}, "notes_on_the_results": {"notes": ["The slab, or the cell that it's set against, may not have kept the crystal's state of spins and orbitals. More than 3.5 Å below the face, neighbouring atoms move 1.2 Å against each other as the slab relaxes, so it may no longer be a piece of this crystal. So its figures are unreliable, and none is given as a value."], "on_the_method": {"known_error": "None applies, since it gives no value."}}, "run_times": {"this_property": ["The learned potential PET-OMat, first guess at the structure, which DFT may not use (24 atoms): 11 s on 4 vCPUs (AMD EPYC).", "The learned potential PET-OMat, screening and relaxations of candidate slabs, 4 runs: from 2.3 min (at most 96 atoms, 1 face) to 9.8 min (at most 96 atoms, 11 faces) on 16 vCPUs (AMD EPYC), summing to 21 min.", "r²SCAN+U relaxation in a fixed cell, 13 runs (spin-polarised): from 45 s (24 atoms, 63 k-points, 5 steps) to 10 min (96 atoms, 4 k-points, cell with vacuum, 25 steps) on 16 vCPUs, summing to 51 min.", "r²SCAN+U single point, 16 runs (spin-polarised): from 9 s (24 atoms, 63 k-points) to 8.3 min (120 atoms, 9 k-points, cell with vacuum) on 16 vCPUs, summing to 46 min.", "r²SCAN+U single point with band energies, 4 runs (9 k-points, spin-polarised, cell with vacuum): from 7.7 min (144 atoms, bands at 17 k-points) to 12 min (120 atoms, bands at 14 k-points) on 16 vCPUs, summing to 41 min.", "r²SCAN+U single point with band energies, 2 runs (24 atoms, bands at 1 k-point, spin-polarised): 41 s (16 k-points) and 50 s (30 k-points) on 4 vCPUs (Intel Xeon).", "HSE06 single point (24 atoms, 16 k-points, spin-polarised): 37 s on 16 vCPUs (AMD EPYC).", "HSE06 single point, 2 runs (72 atoms, 4 k-points, spin-polarised, cell with vacuum): 4.3 to 7.6 h each on 32 vCPUs (Intel Xeon).", "Together these used 422 vCPU-hours.", "These runs were for 5 cuts of its faces together."]}}